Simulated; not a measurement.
{"material": "amorphous Y₀.₆B₀.₄O₁.₂₉N₀.₁₄ on 4H-SiC", "family": "amorphous insulators on GaN and silicon carbide", "design": {"channel": "4H-SiC", "host": "Y", "guest": "B", "share": 0.4, "nitrogen": 0.1}, "what": "one cell of amorphous Y₀.₆B₀.₄O₁.₂₉N₀.₁₄", "formula": "Y27B18N7O57", "method": "Quenched from the melt with the learned potential PET-MAD, which also gave the vibrations, and relaxed with its cell in r²SCAN (our DFT code). The gap with vibrations is from one snapshot, so its difference from the gap at rest is noisy. A gap is at Γ. It passes over one filled level for every 20 anions, and up to as many empty ones that are spread over fewer than ten atoms. The optical permittivity is from r²SCAN in VASP.", "check_against_measurements": {"summary": "Barriers for holes were compared with 18 photoemission values from three groups, mostly of simple oxides on GaN. A change of insulator within one group's values was 0.63 eV off, against 1.03 eV for predicting no change, but among the metal oxides alone it was hardly better than predicting no change. Barriers for electrons failed the same check (1.6 eV off, no better than no change), and oxynitrides, the interface's own dipole and the other properties are unchecked.", "properties": {"barrier for holes": {"bar": "missed, with an error in a change of 0.63 eV, where 0.5 was allowed and predicting no change gives 1.03", "least_change_taken_as_resolved": "0.65 eV"}}, "failed": {"barrier for electrons": "an error in a change of 1.63 eV, against a bar of 0.50 and 1.60 for predicting no change"}}, "known_limit": "Against 12 measured cases on GaN and SiC, ten of this method's conduction edges were within about 0.8 eV, as often high as low. MgO's was about 3 eV too low, and that of an oxide of Al and Ti 1.5 eV too high. So a change in the barrier for electrons between insulators was no better than predicting none.", "caveats": ["By our own rule, a cell is partly crystallised if its cations' strongest Bragg peak is over half a perfect crystal's. Glassy ones have 0.15 to 0.4 of it, and some lie between.", "The hybrid's gaps of these glasses can miss those of real films by about 2 eV either way. Silica's is 9.9 eV against a measured 8.9 (Afanas'ev and Stesmans, 2000), and MgO's barriers on GaN are 2.3 eV for holes and 0.1 for electrons, against a measured 1.2 and 2.8 (Supardan and colleagues, 2019)."], "quench_ps": 13.8, "partly_crystallised": false, "density_g_cm3": 4.159, "optical_permittivity_zz": 3.443, "gap_ev": {"r2scan": 4.074, "hse06": 4.987, "dielectric_dependent_pbe0": 6.066, "dielectric_dependent_pbe0_with_vibrations": 5.673}, "cations": {"B": {"anions_around": 3.0, "median_bond_angstrom": 1.396}, "Y": {"anions_around": 6.704, "median_bond_angstrom": 2.336}}, "largest_force_left_ev_angstrom": 0.051, "structure_from_learned_potential": {"lattice_angstrom": [[11.31, 0.0, 0.0], [0.0, 11.31, 0.0], [0.0, 0.0, 11.31]], "sites_fractional": [["B", 0.6137, 0.7393, 0.883], ["N", 0.2836, 0.6161, 0.4614], ["N", 0.597, 0.0169, 0.6023], ["B", 0.3946, 0.559, 0.473], ["O", 0.6686, 0.5278, 0.0919], ["O", 0.3837, 0.9087, 0.9878], ["O", 0.7861, 0.8556, 0.1865], ["O", 0.1365, 0.6542, 0.9714], ["O", 0.6053, 0.7941, 0.9936], ["O", 0.6259, 0.7657, 0.2961], ["Y", 0.0406, 0.3827, 0.6501], ["O", 0.2742, 0.0909, 0.8685], ["O", 0.0731, 0.6499, 0.1726], ["O", 0.6042, 0.5024, 0.6326], ["O", 0.864, 0.4667, 0.625], ["B", 0.038, 0.9241, 0.8084], ["Y", 0.3758, 0.2816, 0.6003], ["O", 0.3871, 0.1363, 0.4704], ["B", 0.6089, 0.5671, 0.5273], ["Y", 0.7359, 0.5969, 0.7398], ["O", 0.4848, 0.8506, 0.6812], ["B", 0.9435, 0.268, 0.0577], ["Y", 0.1369, 0.112, 0.6987], ["Y", 0.8208, 0.8147, 0.9655], ["Y", 0.529, 0.36, 0.9001], ["O", 0.9673, 0.8061, 0.4463], ["O", 0.7668, 0.0047, 0.9891], ["O", 0.0852, 0.5221, 0.4378], ["Y", 0.4897, 0.6237, 0.0507], ["Y", 0.588, 0.8265, 0.5103], ["O", 0.754, 0.14, 0.5325], ["O", 0.5122, 0.2472, 0.2383], ["O", 0.5155, 0.2953, 0.7318], ["B", 0.1661, 0.5935, 0.4988], ["B", 0.2234, 0.9183, 0.2805], ["O", 0.9558, 0.0051, 0.2887], ["Y", 0.1865, 0.1133, 0.0805], ["O", 0.299, 0.9912, 0.5978], ["N", 0.9659, 0.2999, 0.3654], ["O", 0.5386, 0.2035, 0.0279], ["Y", 0.9774, 0.808, 0.2554], ["B", 0.2714, 0.2116, 0.8701], ["O", 0.7101, 0.4147, 0.8374], ["O", 0.1065, 0.4874, 0.7972], ["B", 0.5347, 0.3928, 0.4555], ["Y", 0.3589, 0.3641, 0.2568], ["Y", 0.8182, 0.0667, 0.1679], ["Y", 0.8729, 0.1103, 0.8561], ["O", 0.0529, 0.0282, 0.8751], ["B", 0.3709, 0.0176, 0.4986], ["N", 0.1366, 0.8682, 0.749], ["O", 0.3527, 0.7513, 0.1186], ["Y", 0.0261, 0.4641, 0.2575], ["Y", 0.2, 0.4595, 0.9694], ["B", 0.8621, 0.2577, 0.3385], ["O", 0.8338, 0.2578, 0.0062], ["Y", 0.5772, 0.1087, 0.3993], ["O", 0.4504, 0.548, 0.2272], ["O", 0.1729, 0.2602, 0.5556], ["O", 0.9998, 0.7987, 0.0494], ["O", 0.4417, 0.9392, 0.4381], ["O", 0.3904, 0.481, 0.9659], ["O", 0.7247, 0.1405, 0.7375], ["O", 0.4966, 0.628, 0.4948], ["O", 0.5103, 0.0131, 0.8054], ["N", 0.9127, 0.8942, 0.7956], ["O", 0.9952, 0.1641, 0.0901], ["O", 0.2129, 0.4696, 0.1828], ["O", 0.868, 0.5875, 0.3025], ["O", 0.7658, 0.211, 0.2995], ["O", 0.8897, 0.7139, 0.6767], ["Y", 0.8774, 0.9905, 0.4733], ["O", 0.6047, 0.0719, 0.1767], ["Y", 0.2727, 0.6429, 0.2562], ["Y", 0.6709, 0.5799, 0.2757], ["Y", 0.332, 0.9135, 0.7971], ["O", 0.6276, 0.4693, 0.427], ["O", 0.5656, 0.6314, 0.8638], ["Y", 0.6988, 0.3269, 0.6509], ["Y", 0.5664, 0.9984, 0.9856], ["O", 0.1114, 0.6544, 0.5909], ["O", 0.2226, 0.2218, 0.2381], ["O", 0.9853, 0.2271, 0.7398], ["O", 0.7929, 0.885, 0.6095], ["O", 0.2559, 0.2664, 0.9781], ["O", 0.1773, 0.8069, 0.3114], ["O", 0.6961, 0.7834, 0.8078], ["B", 0.6934, 0.0915, 0.6298], ["B", 0.3305, 0.8685, 0.0913], ["O", 0.7032, 0.6524, 0.5198], ["O", 0.0501, 0.0328, 0.5432], ["Y", 0.9071, 0.6239, 0.4984], ["N", 0.2621, 0.9469, 0.1632], ["B", 0.5354, 0.9625, 0.6977], ["O", 0.2137, 0.9934, 0.3738], ["B", 0.0715, 0.7008, 0.0607], ["B", 0.7034, 0.8545, 0.2774], ["Y", 0.1505, 0.8602, 0.5241], ["B", 0.5517, 0.18, 0.1472], ["N", 0.4125, 0.4295, 0.4574], ["O", 0.9886, 0.3822, 0.0734], ["O", 0.264, 0.2711, 0.7665], ["O", 0.8697, 0.6238, 0.9019], ["B", 0.8606, 0.8336, 0.6937], ["Y", 0.8143, 0.4635, 0.9883], ["O", 0.5665, 0.284, 0.4952], ["Y", 0.0505, 0.6741, 0.7891], ["Y", 0.1241, 0.1638, 0.3945], ["O", 0.7061, 0.9449, 0.362]]}, "structure_after_r2scan": {"lattice_angstrom": [[11.112, 0.11, 0.206], [0.11, 11.377, -0.173], [0.206, -0.173, 11.393]], "sites_fractional": [["B", 0.6102, 0.7456, 0.8888], ["N", 0.2802, 0.6355, 0.4785], ["N", 0.5934, 0.0234, 0.6073], ["B", 0.3921, 0.5732, 0.4822], ["O", 0.6773, 0.5293, 0.0887], ["O", 0.3805, 0.8896, 0.9786], ["O", 0.7864, 0.8501, 0.1863], ["O", 0.1505, 0.6644, 0.9568], ["O", 0.609, 0.7906, 0.0049], ["O", 0.6249, 0.7675, 0.3035], ["Y", 0.0352, 0.3856, 0.6672], ["O", 0.2709, 0.0908, 0.8723], ["O", 0.0798, 0.6466, 0.1554], ["O", 0.5987, 0.5051, 0.63], ["O", 0.8567, 0.4626, 0.6247], ["B", 0.0384, 0.9129, 0.7892], ["Y", 0.3745, 0.2936, 0.6031], ["O", 0.3873, 0.1433, 0.4753], ["B", 0.6082, 0.5713, 0.5281], ["Y", 0.7266, 0.5994, 0.7393], ["O", 0.4829, 0.8578, 0.6812], ["B", 0.9424, 0.2636, 0.0534], ["Y", 0.1372, 0.1173, 0.6974], ["Y", 0.8221, 0.8127, 0.9668], ["Y", 0.5319, 0.3394, 0.9042], ["O", 0.9771, 0.8, 0.452], ["O", 0.7662, 0.0025, 0.9922], ["O", 0.099, 0.5632, 0.3936], ["Y", 0.4929, 0.6183, 0.0488], ["Y", 0.5912, 0.8308, 0.5125], ["O", 0.7525, 0.1416, 0.5341], ["O", 0.5182, 0.2484, 0.2456], ["O", 0.5125, 0.2968, 0.7308], ["B", 0.1638, 0.5872, 0.4937], ["B", 0.2239, 0.9235, 0.2736], ["O", 0.9571, 0.9933, 0.2904], ["Y", 0.1926, 0.1211, 0.0899], ["O", 0.2973, 0.0004, 0.5986], ["N", 0.9675, 0.3122, 0.3662], ["O", 0.5313, 0.1908, 0.0382], ["Y", 0.9763, 0.7934, 0.2577], ["B", 0.2692, 0.2107, 0.8732], ["O", 0.7046, 0.4166, 0.8358], ["O", 0.0815, 0.4776, 0.826], ["B", 0.5331, 0.4024, 0.4572], ["Y", 0.3644, 0.369, 0.2602], ["Y", 0.8226, 0.0561, 0.1722], ["Y", 0.8686, 0.1035, 0.8525], ["O", 0.0537, 0.021, 0.8495], ["B", 0.3744, 0.0259, 0.503], ["N", 0.1378, 0.85, 0.7275], ["O", 0.3487, 0.7451, 0.1203], ["Y", 0.0251, 0.4658, 0.2462], ["Y", 0.203, 0.4621, 0.9756], ["B", 0.8671, 0.2617, 0.3382], ["O", 0.837, 0.2564, 0.9955], ["Y", 0.5818, 0.1132, 0.403], ["O", 0.4541, 0.5489, 0.23], ["O", 0.1704, 0.2708, 0.5602], ["O", 0.0035, 0.802, 0.049], ["O", 0.4455, 0.9455, 0.4398], ["O", 0.4, 0.4724, 0.9675], ["O", 0.7223, 0.1453, 0.739], ["O", 0.4969, 0.6374, 0.4997], ["O", 0.5108, 0.0135, 0.8146], ["N", 0.9117, 0.882, 0.7918], ["O", 0.9932, 0.1611, 0.0914], ["O", 0.219, 0.4673, 0.1781], ["O", 0.8688, 0.5973, 0.2985], ["O", 0.7742, 0.2075, 0.3011], ["O", 0.8872, 0.706, 0.6715], ["Y", 0.8802, 0.9846, 0.4759], ["O", 0.6056, 0.0668, 0.1842], ["Y", 0.269, 0.6418, 0.2625], ["Y", 0.668, 0.5816, 0.2726], ["Y", 0.3239, 0.9101, 0.7968], ["O", 0.6282, 0.4753, 0.4246], ["O", 0.5554, 0.6439, 0.8618], ["Y", 0.6997, 0.3297, 0.6477], ["Y", 0.5624, 0.9898, 0.9912], ["O", 0.0968, 0.5766, 0.5977], ["O", 0.2264, 0.2284, 0.2444], ["O", 0.9779, 0.2263, 0.7452], ["O", 0.7911, 0.8807, 0.6102], ["O", 0.259, 0.2688, 0.9812], ["O", 0.1794, 0.8132, 0.3053], ["O", 0.6921, 0.7912, 0.8132], ["B", 0.6903, 0.0964, 0.633], ["B", 0.3279, 0.8593, 0.0857], ["O", 0.7044, 0.6535, 0.525], ["O", 0.0504, 0.0388, 0.5419], ["Y", 0.9072, 0.6157, 0.4962], ["N", 0.265, 0.9482, 0.1568], ["B", 0.534, 0.9682, 0.7032], ["O", 0.216, 0.0009, 0.3667], ["B", 0.0808, 0.7059, 0.0497], ["B", 0.7036, 0.8535, 0.2801], ["Y", 0.1621, 0.8674, 0.5127], ["B", 0.5521, 0.1733, 0.1552], ["N", 0.408, 0.4428, 0.4616], ["O", 0.989, 0.3761, 0.0717], ["O", 0.2593, 0.2684, 0.7709], ["O", 0.8661, 0.6263, 0.8958], ["B", 0.8571, 0.8255, 0.6912], ["Y", 0.8235, 0.4617, 0.9742], ["O", 0.5647, 0.294, 0.4938], ["Y", 0.047, 0.6662, 0.7865], ["Y", 0.1266, 0.1721, 0.4019], ["O", 0.7098, 0.945, 0.3647]]}, "run_times": ["r²SCAN and HSE06 on the channel's crystal in our DFT code (8 atoms): 8 s on 16 vCPUs (Intel Xeon).", "melt, quench and vibrations of the glass with PET-MAD, 6 runs (109 atoms): 1,598 to 2,166 s each on 4 vCPUs (AMD EPYC).", "r²SCAN relaxation of the glass in our DFT code, 6 runs (109 atoms): 165 to 963 s each on 16 vCPUs (AMD EPYC, Intel Xeon).", "levels of the glass in our DFT code, once with HSE06 and twice with dielectric-dependent PBE0, 6 runs (109 atoms): 217 to 630 s each on 16 vCPUs (AMD EPYC, Intel Xeon).", "melt and quench of the insulator on the channel with PET-MAD, 10 runs (284 atoms): 657 to 2,037 s each on 16 vCPUs (AMD EPYC, Intel Xeon).", "r²SCAN relaxation of the stack in our DFT code, 10 runs (380 atoms): 227 to 508 s each on 16 vCPUs (AMD EPYC, Intel Xeon)."]}